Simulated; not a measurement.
{"formula": "Nb6NiSn2", "space_group": "P-62m", "property": "Bader charges", "method": {"name": "r²SCAN, with Bader's analysis of the density", "program": "our DFT code", "known_error": "In our tests on over 100 crystals, our DFT code's and VASP's mean charges of an element differed by 0.01 e in the median, and by about 0.3 e at most, in perchlorates, where our DFT code's match a calculation with all the electrons."}, "notes": ["Sites are numbered by element in the order of the structure's list, and are given only where an element's atoms differ by 0.05 e or more.", "A Bader charge is not an oxidation state: in a salt it's usually smaller, and in an alloy it also counts how the atoms share the space.", "Our own script averages the atoms' charges, and gives any maximum of the density on a bond between two like atoms of a non-metal or metalloid to those atoms.", "Electrons between the atoms, as in an electride, count as an atom's unless the density has a maximum there.", "The values leave out spin–orbit coupling."], "values": {"mean_charges_e": {"Nb": 0.61, "Ni": -1.48, "Sn": -1.09}, "charges_of_unlike_sites_e": {"Nb1": 0.56, "Nb2": 0.66}, "mean_basin_volumes_Å3": {"Nb": 17.1, "Ni": 15.3, "Sn": 23.5}}, "structure": {"cell": {"a": 7.398, "c": 3.479}, "sites": [["Nb", "3f", 0.3818, 0, 0], ["Nb", "3g", 0.7587, 0, 0.5], ["Ni", "1a", 0, 0, 0], ["Sn", "2d", "1/3", "2/3", 0.5]], "relaxed_in": "r²SCAN", "starting_structure": "a calculated one from the Alexandria database"}, "ground_state": {"method": "r²SCAN", "program": "our DFT code", "energy_above_hull_meV_per_atom": 108, "magnetic_order": "none"}, "run_times": {"this_property": ["Our DFT code, r²SCAN single point with Bader charges (9 atoms, 686 k-points): 46 s on 4 vCPUs (Intel Xeon)."]}}